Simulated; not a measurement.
{"formula": "BaMgSiS4", "space_group": "P2_1/m", "property": "band gap under pressure", "method": {"name": "r²SCAN, from cells of slightly less and more volume with the shape and atoms relaxed, at 0 K", "program": "dft", "known_error": "In our tests of r²SCAN on nine mostly stiff crystals without moments, the gap's dE/d ln V was on average 1.0 eV from the measured one and its dE/dP 7 meV per GPa, though a soft crystal's error per GPa can be many times that."}, "notes": ["The remaining notes are on the crystal's structure and ground state.", "The gap in r²SCAN is typically 20 to 30% too narrow, by our tests."], "caution": "Some of these results are doubtful; see the notes after them.", "values": {"gap_slope_with_pressure_meV_per_GPa": null, "gap_slope_with_log_volume_eV": null, "least_direct_gap_slope_with_log_volume_eV": null, "hydrostatic_bulk_modulus_GPa": 35.4}, "structure": {"cell": {"a": 6.072, "b": 6.831, "c": 8.38, "beta": 106.27}, "sites": [["Ba", "2e", 0.2471, 0.25, 0.067], ["Mg", "2e", 0.1663, 0.25, 0.5163], ["Si", "2e", 0.7777, 0.25, 0.684], ["S", "2e", 0.5357, 0.25, 0.4515], ["S", "2e", 0.6594, 0.25, 0.8971], ["S", "4f", 0.0191, 0.0123, 0.7105]], "relaxed_in": "r²SCAN", "starting_structure": "a calculated one from the Alexandria database"}, "ground_state": {"method": "r²SCAN", "program": "dft", "energy_above_hull_meV_per_atom": 78, "band_gap_eV": 2.98, "magnetic_order": "none"}, "notes_on_the_results": {"notes": ["With 2% less and more volume (steps of 0.02 in ln V), and the shape and atoms relaxed, the pressure changes by +0.74 and −0.67 GPa, which is a bulk modulus of 35.4 GPa. Each 1% of volume changes a by 0.38%, b by 0.40% and c by 0.16%, and the angles too.", "The r²SCAN gap changes by +53 meV when squeezed and by −61 meV when stretched. Those make no single slope. The squeezed side alone gives a dE/d ln V of −2.63 eV and the stretched side −3.07, and neither counts as a result.", "The least direct gap changes by +27 meV when squeezed and by −55 meV when stretched. Those make no single slope. The squeezed side alone gives a dE/d ln V of −1.34 eV and the stretched side −2.76, and neither counts as a result."]}, "run_times": {"this_property": ["r²SCAN relaxation in a fixed cell, 7 runs (14 atoms, 120 k-points): from 12 s (3 steps) to 24 s (5 steps) on 16 vCPUs (AMD EPYC), summing to 2.0 min.", "r²SCAN single point with band energies, 3 runs (14 atoms, 30 k-points, bands at 51 k-points): 8 to 11 s each on 16 vCPUs (AMD EPYC), summing to 27 s.", "Together these used 39 vCPU-minutes."]}}